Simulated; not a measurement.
{"formula": "MgHfB4", "space_group": "Immm", "property": "plasma frequency and Fermi velocity", "method": {"name": "r²SCAN", "program": "The DFT code and BoltzTraP2 26.3.1", "known_error": "In our tests on 28 metals, its plasma frequencies missed the measured ones by 13% in the median and were mostly too high, most of all in the magnets Fe and FeSn, at 1.7 and 2.6 times the measured."}, "notes": ["BoltzTraP2 interpolated the bands from 561 irreducible k-points. The sums over the Fermi surface are at 300 K, without spin–orbit coupling. The plasma frequency is Drude's, unscreened. All electrons are taken to have one mean free path λ, which isn't calculated. Correlations that make electrons heavier are left out."], "values": {"plasma_frequency_eV": 4.65, "rms_fermi_velocity_1e5_m_per_s": 6.45, "resistivity_times_mean_free_path_1e-16_ohm_m2": 15.5, "lowest_plasma_frequency_eV": 4.39, "highest_plasma_frequency_eV": 4.79, "resistivity_times_mean_free_path_along_best_axis_1e-16_ohm_m2": 14.8, "resistivity_times_mean_free_path_along_worst_axis_1e-16_ohm_m2": 16.3}, "structure": {"cell": {"a": 3.113, "b": 5.368, "c": 7.021}, "sites": [["Mg", "2a", 0, 0, 0], ["Hf", "2c", 0.5, 0.5, 0], ["B", "8l", 0, 0.3322, 0.2469]], "relaxed_in": "r²SCAN", "starting_structure": "a calculated one from the Open Quantum Materials Database"}, "ground_state": {"method": "r²SCAN", "program": "dft", "energy_above_hull_meV_per_atom": 55, "magnetic_order": "none"}, "notes_on_the_results": {"notes": ["The plasma frequency is 4.79 eV along a, 4.76 along c and 4.39 along b, with a root mean square of 4.65. On their own k-mesh, these sums have 0.19 states per eV and atom at the Fermi level.", "The resistivity times λ is 14.8 × 10⁻¹⁶ Ω m² along a, 15.6 along b and 16.3 along c, with a harmonic mean of 15.5."]}, "run_times": {"this_property": ["r²SCAN single point with band energies, 2 runs (6 atoms, 864 k-points): 12 s (bands at 320 k-points) and 14 s (bands at 200 k-points) on 4 vCPUs (Intel Xeon).", "r²SCAN single point with band energies (6 atoms, 864 k-points, bands at 561 k-points): 5 s on 16 vCPUs (AMD EPYC).", "BoltzTraP2, band interpolation and Boltzmann transport, 2 runs (6 atoms, 4 bands): 7 s (200 irreducible k-points) and 8 s (561 irreducible k-points) on 4 vCPUs (AMD EPYC).", "Together these used 4.1 vCPU-minutes."]}}